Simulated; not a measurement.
{"formula": "CsLiSnAs2", "space_group": "C2/m", "property": "band gap", "method": {"name": "HSE06, without phonons or spin–orbit coupling, but for the values that name the coupling", "program": "dft", "known_error": "In our tests on 27 semiconductors to which it gave under 1 eV, HSE06 missed the measured gap by 0.2 eV on average."}, "notes": ["HSE06's band edges were sought on its k-mesh, at points where the ground state's bands lie at or near their edges, and where its own levels pointed to a narrower gap. So a place that symmetry doesn't fix is usually taken from those bands, and is only rough.", "The change that spin–orbit coupling makes to the gap is from HSE06 made self-consistent with it.", "Coordinates of k are in the reciprocal axes of the conventional cell."], "values": {"band_gap_eV": 0.72, "gap_type": "indirect", "valence_top_at": "near k = (0.67, 0, 0.33)", "conduction_bottom_at": "Γ", "least_direct_gap_eV": 0.77, "least_direct_gap_at": "Γ", "band_gap_with_spin_orbit_eV": 0.72, "gap_type_with_spin_orbit": "direct, or nearly so", "least_direct_gap_with_spin_orbit_eV": 0.72}, "structure": {"cell": {"a": 13.927, "b": 4.265, "c": 10.386, "beta": 99.15}, "sites": [["Cs", "4i", 0.1468, 0, 0.1618], ["Li", "4i", 0.1839, 0, 0.5613], ["Sn", "4i", 0.4431, 0, 0.338], ["As", "4i", 0.1238, 0, 0.8023], ["As", "4i", 0.3726, 0, 0.561]], "relaxed_in": "r²SCAN+rVV10", "starting_structure": "a calculated one from the Alexandria database"}, "ground_state": {"method": "r²SCAN+rVV10", "program": "dft", "energy_above_hull_meV_per_atom": 39, "band_gap_eV": 0.33, "band_gap_with_spin_orbit_eV": 0.33, "magnetic_order": "none"}, "notes_on_the_results": {"notes": ["The remaining notes are on the crystal's structure and ground state.", "The crystal lies 39 meV per atom above another structure of this formula, one from our own calculations in space group I-4m2."]}, "run_times": {"this_property": ["HSE06 single point with band energies, 2 runs (10 atoms): 6 s (16 k-points, bands at 2 k-points) and 32 s (60 k-points, bands at 3 k-points) on 16 vCPUs.", "HSE06+SOC single point with band energies (10 atoms, 16 k-points, bands at 2 k-points): 2.1 min on 16 vCPUs (Intel Xeon).", "Together these used 44 vCPU-minutes."]}}